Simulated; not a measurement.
{"step": "CH3C(CH2)CHC(CH3)CH2O* → dmpd* + O*", "abbreviations": {"dmpd": "2,4-dimethylpentadienyl, C7H11"}, "face": "Ru(10-11)", "about": "Part of a network of reactions for the thermal atomic layer deposition of Ru on itself. The slab was cut from the crystal at rev-vdW-DF2's lattice (a = 2.711, c = 4.276 Å), and is 6.5 Å thick, with its lowest 50% of atoms held. In rev-vdW-DF2 its surface energy is 10% above that of the lowest face that was tried, (0001). In rev-vdW-DF2's tests of this slab with Cl, CO and an adatom, a finer k-mesh than the energies' moved an energy of adsorption by up to 0.02 eV (1.0%), a wider cell (where the site was the same) by 0.008 eV (0.4%), and more held layers by 0.09 eV (4.8%), where the percentages are of those energies' mean size.", "method": "Plane-wave PAW DFT in our DFT code. rev-vdW-DF2 made the structures and vibrations, from starts that learned potentials proposed, and r²SCAN+rVV10, optB88-vdW and RPBE are single points on those structures. optB88-vdW is close kin to rev-vdW-DF2, so their agreement shows little, and RPBE has no dispersion, so it binds large fragments too weakly. A star marks what is adsorbed. Each fragment is alone in its cell on a clean face, where a film that grows is crowded and rough. Energies are electronic, with no zero-point energy unless they say so. The slab is Ru56, with its lowest 28 atoms held, in a cell of 0.93 nm² by 25 Å, with a dipole correction. Its k-mesh is 2×2 shifted for structures and 3×3 for energies, which are extrapolated from a Gaussian smearing of 0.2 eV. Each energy had a search for lower electronic states. rev-vdW-DF2's also tested for a magnet, and the other methods have spin only where it found one. Wavenumbers are with the slab held still, so by the reduced mass the stretch of a bond to one of its atoms is too low, by up to about half where that atom is much the lighter. Reactants and products are each at their lowest found, and apart, from runs that aren't among those timed here. Atoms count as bonded within 1.22 times the sum of their covalent radii plus 0.1 Å, and hollows of different stacking aren't told apart.", "search": "The learned potential PET-MAD began 18 scans and 40 guesses with the bonds half made, and refined the lowest, which it also tried at 24 other places. Another learned potential climbed from 32 copies of the lowest tops. DFT tried 4 of the lowest paths, and a lower one may exist. Moves between sites and conformers are taken to be faster than the step. One calculator jumped between all these structures, which is the likely cause of any warning on its trajectory's energy.", "known_errors": ["Against 15 barriers of small molecules on Ru, Rh, Ir and NiAl, derived from measurements (three are those of functionals that match molecular beams, one of them RPBE), the mean absolute error was 0.41 eV (46% of the mean size) in rev-vdW-DF2, 0.50 (55%) in r²SCAN+rVV10, 0.35 (39%) in optB88-vdW and 0.16 (18%) in RPBE. On average rev-vdW-DF2 put the 7 from the gas 0.56 eV (77%) too low, the 5 splittings on the surface 0.29 eV (31%) too low and the 3 recombinations 0.28 eV (22%) too high. In rev-vdW-DF2, 29 differences between them of over 0.2 eV (0.87 on average) were 58% off, and 86% had the right sign. So rev-vdW-DF2 missed our pass mark (0.2 eV and 25%, with differences under 50% off and 85% right in sign). RPBE met it. Trends between faces are barely tested. No measured case had a halogen, a precursor or a large ligand, or was on Mo or a silicide.", "A random 162 steps were searched again on PET-MAD alone, about three times as hard and from another seed. In rev-vdW-DF2 its top was over 0.1 eV lower (about 14% of a typical barrier) in 24, and that much higher in 11. Only 10 of the lower ones were converged saddles that lead to the products, and those were at most 0.5 eV lower.", "As a test of the program alone, VASP made r²SCAN+rVV10 single points on the same structures for 1099 steps of smaller fragments without spin. Its barriers differed from our DFT code's by a mean 0.004 eV (0.6% of their mean size), and by at most 0.03."], "outcome": "The top is a saddle that was converged on DFT's forces, with a negative curvature along its mode. DFT relaxations from its two sides gave the structures before and after it. Those could stop at 0.05 eV/Å, so either may be a shelf and no true minimum.", "top_above_the_reactants_eV": {"rev-vdW-DF2": 0.64, "r²SCAN+rVV10": 0.75, "optB88-vdW": 0.58, "RPBE": 0.63, "range": "0.17 eV, 26% of their mean size (0.17 eV without RPBE)"}, "reaction_energy_eV": {"rev-vdW-DF2": -1.19, "r²SCAN+rVV10": -1.23, "optB88-vdW": -1.13, "RPBE": -1.15, "range": "0.10 eV, 9% of their mean size (0.10 eV without RPBE)", "signs": "agree"}, "rates": {"about": "By transition-state theory, at kT/h over the highest in free energy of the top and the two sides, with no tunnelling, diffusion or count of equivalent paths. Where two fragments meet, a constant is per site, and is to be multiplied by both coverages. The adsorbate's atoms vibrate harmonically on a rigid slab, with imaginary modes and those under 50 cm⁻¹ raised to that, which understates the entropy of what is loosely bound.", "°C": [200, 300, 400], "forward": {"rev-vdW-DF2_zero_point_change_to_the_top_eV": -0.05, "rev-vdW-DF2_prefactor_over_the_top_at_300_°C_per_s": "1.6e+13", "log10_rate_constant_per_s": {"rev-vdW-DF2": [6.8, 8.0, 8.8], "r²SCAN+rVV10": [5.6, 7.0, 8.0], "optB88-vdW": [7.5, 8.6, 9.3], "RPBE": [7.0, 8.1, 8.9], "range": [1.9, 1.6, 1.3], "range_without_RPBE": [1.9, 1.6, 1.3]}}, "backward": {"rev-vdW-DF2_zero_point_change_to_the_top_eV": 0.05, "rev-vdW-DF2_prefactor_over_the_top_at_300_°C_per_s": "1.3e+13", "log10_rate_constant_per_s": {"rev-vdW-DF2": [-7.0, -3.5, -1.0], "r²SCAN+rVV10": [-8.6, -4.8, -2.1], "optB88-vdW": [-5.6, -2.3, 0.0], "RPBE": [-6.4, -3.0, -0.6], "range": [3.0, 2.5, 2.1], "range_without_RPBE": [3.0, 2.5, 2.1]}}}, "in_rev-vdW-DF2": {"apart": {"CH3C(CH2)CHC(CH3)CH2O*": "C to 3 Ru; C to 1 Ru (×2); C to 2 Ru; O to 2 Ru", "dmpd*": "C to 2 Ru (×3); H to 1 Ru (×3); C to 1 Ru (×2)", "O*": "O to 3 Ru"}, "along_the_path": {"before": {"eV_against_the_top_on_the_structures_mesh": -0.36, "parting_C16–O19_Å": 1.47, "bonded": "C to 3 Ru; C to 1 Ru (×3); O to 3 Ru"}, "top": {"eV_against_the_top_on_the_structures_mesh": 0.0, "parting_C16–O19_Å": 1.85, "bonded": "C to 2 Ru; C to 1 Ru (×3); O to 3 Ru"}, "after": {"eV_against_the_top_on_the_structures_mesh": -1.27, "parting_C16–O19_Å": 2.68, "bonded": "C to 2 Ru; C to 1 Ru (×4); O to 3 Ru"}}, "at_the_top": {"bonds_to_the_slab_Å": {"C1–Ru(s)": [2.24, 2.35], "C4–Ru(s)": [2.23], "C9–Ru(s)": [2.21], "C11–Ru(s)": [2.35], "O19–Ru(s)": [2.04, 2.05, 2.13]}, "own_bonds_Å": {"C1–H3": 1.14, "C1–C4": 1.48, "C4–C5": 1.51, "C4–C9": 1.44, "C9–C11": 1.48, "C11–C12": 1.52, "C11–C16": 1.43}, "bader_charge_e": -1.02, "bader_charges_e": {"C1": -0.26, "C4": -0.07, "C5": 0.03, "C9": -0.13, "C11": -0.08, "C12": 0.02, "C16": 0.13, "O19": -0.86}, "work_function_eV": {"clean": 5.2, "with_it": 3.94}, "d_band_centre_of_the_bonded_atoms_when_clean_eV": -1.38, "largest_move_of_a_slab_atom_Å": 0.18, "wavenumbers_cm-1": "418i 73 93 110 169 170 189 241 249 285 302 312 334 358 395 401 432 463 483 525 572 728 827 851 885 960 974 983 995 1010 1025 1046 1094 1151 1246 1260 1297 1332 1349 1357 1384 1415 1421 1431 1439 1454 2534 2830 2900 2905 2933 2959 2984 3006 3022 3044 3114", "structure_Å": "C1 0.00 0.00 1.76; H2 0.07 0.93 2.35; H3 -1.10 -0.31 1.80; C4 0.93 -1.08 2.14; C5 2.15 -0.65 2.94; H6 1.94 -0.74 4.02; H7 3.05 -1.23 2.72; H8 2.38 0.41 2.72; C9 0.45 -2.43 2.05; H10 -0.65 -2.52 2.04; C11 1.12 -3.71 2.39; C12 2.54 -3.78 2.94; H13 2.86 -4.83 3.00; H14 3.26 -3.26 2.30; H15 2.59 -3.34 3.95; C16 0.25 -4.78 2.75; H17 -0.82 -4.60 2.83; H18 0.65 -5.56 3.41; O19 0.05 -5.95 1.33; Ru(s) -1.19 -0.34 -0.24; Ru(s) 1.01 1.00 0.03; Ru(s) 1.08 -1.78 0.04; Ru(s) 1.07 -4.48 0.17; Ru(s) -1.19 -5.80 -0.28; Ru(s) 1.04 -7.20 0.03"}}, "run_times": ["a search for a fragment's poses with the learned potential PET-MAD (75 atoms): 557 s on 16 vCPUs (AMD EPYC).", "a search for a step's saddles with the learned potential PET-MAD (75 atoms): 716 s on 16 vCPUs (AMD EPYC).", "rev-vdW-DF2 search for a saddle and its ends in our DFT code, with the learned potential PET-MAD choosing the steps, 2 runs (75 atoms): 772 to 1,003 s each on 16 vCPUs (Intel Xeon).", "rev-vdW-DF2 relaxation of a slab in our DFT code (56 atoms): 27 s on 16 vCPUs (AMD EPYC).", "rev-vdW-DF2 single point on a slab in our DFT code, with a search for lower electronic states, 3 runs (56 to 75 atoms): 19 to 386 s each on 16 vCPUs (AMD EPYC).", "r²SCAN+rVV10 single point on a slab in our DFT code, with a search for lower electronic states, 2 runs (56 to 75 atoms): 107 to 161 s each on 16 vCPUs (AMD EPYC).", "optB88-vdW single point on a slab in our DFT code, with a search for lower electronic states, 2 runs (56 to 75 atoms): 68 to 141 s each on 16 vCPUs (Intel Xeon).", "RPBE single point on a slab in our DFT code, with a search for lower electronic states, 2 runs (56 to 75 atoms): 29 to 98 s each on 16 vCPUs (AMD EPYC, Intel Xeon).", "searches for saddles and their ends with a learned potential, and not DFT (75 atoms): 13 s on one shared H100.", "rev-vdW-DF2 force constants of an adsorbate by finite differences in our DFT code, 4 runs (75 atoms): 266 to 602 s each on 16 vCPUs (AMD EPYC, Intel Xeon)."]}